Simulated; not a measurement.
{"step": "Al(N(CH3)2)3* → Al(N(CH3)2)2* + N(CH3)2*", "face": "NiAl(110)", "about": "Part of a network of reactions for the thermal atomic layer deposition of NiAl on itself. The slab was cut from the crystal at rev-vdW-DF2's lattice (a = 2.881 Å), and is 6.2 Å thick, with its lowest 50% of atoms held and Al and Ni outermost. In rev-vdW-DF2 it had the lowest surface energy of 8 endings of 5 low-index faces that aren't polar, each in its smallest cell, at chemical potentials midway between those of the film's equilibria with its two neighbouring solids. In rev-vdW-DF2's tests of this slab with Cl, CO and an adatom, a finer k-mesh than the energies' moved an energy of adsorption by up to 0.02 eV (1.2%), a wider cell (where the site was the same) by 0.01 eV (1.1%), and more held layers by 0.04 eV (2.9%), where the percentages are of those energies' mean size.", "method": "Plane-wave PAW DFT in our DFT code. rev-vdW-DF2 made the structures and vibrations, from starts that learned potentials proposed, and r²SCAN+rVV10, optB88-vdW and RPBE are single points on those structures. optB88-vdW is close kin to rev-vdW-DF2, so their agreement shows little, and RPBE has no dispersion, so it binds large fragments too weakly. A star marks what is adsorbed. Each fragment is alone in its cell on a clean face, where a film that grows is crowded and rough. Energies are electronic, with no zero-point energy unless they say so. The slab is Al56Ni56, with its lowest 56 atoms held, in a cell of 1.64 nm² by 25 Å, with a dipole correction. Its k-mesh is 2×2 shifted for structures and 3×3 for energies, which are extrapolated from a Gaussian smearing of 0.2 eV. Each energy had a search for lower electronic states. rev-vdW-DF2's also tested for a magnet, and the other methods have spin only where it found one. Wavenumbers are with the slab held still, so by the reduced mass the stretch of a bond to one of its atoms is too low, by up to about half where that atom is much the lighter. Reactants and products are each at their lowest found, and apart, from runs that aren't among those timed here. For a metal complex that any cycle doses, a whole silane, H2, O2, O3 and N2O, that is only among the forms in which it lands from the gas. Free molecules and solids were relaxed in rev-vdW-DF2 too, in cells and meshes of their own, and each method has one cutoff for them and the slab. Atoms count as bonded within 1.22 times the sum of their covalent radii plus 0.1 Å, and hollows of different stacking aren't told apart.", "search": "The learned potential PET-MAD began 18 scans and 40 guesses with the bonds half made, and refined the lowest, which it also tried at 24 other places. Another learned potential climbed from 32 copies of the lowest tops. DFT tried 3 of the lowest paths, and a lower one may exist. Moves between sites and conformers are taken to be faster than the step. One calculator jumped between all these structures, which is the likely cause of any warning on its trajectory's energy.", "known_errors": ["Against 15 barriers of small molecules on Ru, Rh, Ir and NiAl, derived from measurements (three are those of functionals that match molecular beams, one of them RPBE), the mean absolute error was 0.41 eV (46% of the mean size) in rev-vdW-DF2, 0.50 (55%) in r²SCAN+rVV10, 0.35 (39%) in optB88-vdW and 0.16 (18%) in RPBE. On average rev-vdW-DF2 put the 7 from the gas 0.56 eV (77%) too low, the 5 splittings on the surface 0.29 eV (31%) too low and the 3 recombinations 0.28 eV (22%) too high. In rev-vdW-DF2, 29 differences between them of over 0.2 eV (0.87 on average) were 58% off, and 86% had the right sign. So rev-vdW-DF2 missed our pass mark (0.2 eV and 25%, with differences under 50% off and 85% right in sign). RPBE met it. Trends between faces are barely tested. No measured case had a halogen, a precursor or a large ligand, or was on Mo or a silicide.", "In all 26 whole reactions that were checked against tabulated enthalpies (of metal halides, carbonyls and RuO₄), all four methods put the way from the gaseous precursor to the film too far uphill, by a mean 1.6 to 1.9 eV a molecule (47% to 57% of the mean size). Their spread doesn't show this error, and how it's shared among the steps is unknown.", "A random 162 steps were searched again on PET-MAD alone, about three times as hard and from another seed. In rev-vdW-DF2 its top was over 0.1 eV lower (about 14% of a typical barrier) in 24, and that much higher in 11. Only 10 of the lower ones were converged saddles that lead to the products, and those were at most 0.5 eV lower.", "As a test of the program alone, VASP made r²SCAN+rVV10 single points on the same structures for 1099 steps of smaller fragments without spin. Its barriers differed from our DFT code's by a mean 0.004 eV (0.6% of their mean size), and by at most 0.03."], "outcome": "The top is a saddle that was converged on DFT's forces, with a negative curvature along its mode. DFT relaxations from its two sides gave the structures before and after it. Those could stop at 0.05 eV/Å, so either may be a shelf and no true minimum.", "top_above_the_reactants_eV": {"rev-vdW-DF2": 0.69, "r²SCAN+rVV10": 0.75, "optB88-vdW": 0.71, "RPBE": 0.64, "range": "0.11 eV, 16% of their mean size (0.06 eV without RPBE)"}, "top_above_the_free_molecule_eV": {"rev-vdW-DF2": -1.88, "r²SCAN+rVV10": -2.01, "optB88-vdW": -1.98, "RPBE": -0.11, "range": "1.90 eV, 127% of their mean size (0.13 eV without RPBE)", "signs": "agree"}, "reaction_energy_eV": {"rev-vdW-DF2": 0.36, "r²SCAN+rVV10": 0.35, "optB88-vdW": 0.44, "RPBE": 0.41, "range": "0.09 eV, 23% of their mean size (0.09 eV without RPBE)", "signs": "agree"}, "rates": {"about": "By transition-state theory, at kT/h over the highest in free energy of the top and the two sides, with no tunnelling, diffusion or count of equivalent paths. Where two fragments meet, a constant is per site, and is to be multiplied by both coverages. The adsorbate's atoms vibrate harmonically on a rigid slab, with imaginary modes and those under 50 cm⁻¹ raised to that, which understates the entropy of what is loosely bound.", "°C": [200, 300, 400], "forward": {"rev-vdW-DF2_zero_point_change_to_the_top_eV": -0.04, "rev-vdW-DF2_prefactor_over_the_top_at_300_°C_per_s": "1.1e+13", "log10_rate_constant_per_s": {"rev-vdW-DF2": [6.1, 7.3, 8.2], "r²SCAN+rVV10": [5.5, 6.8, 7.8], "optB88-vdW": [5.8, 7.1, 8.0], "RPBE": [6.6, 7.7, 8.6], "range": [1.1, 0.9, 0.8], "range_without_RPBE": [0.6, 0.5, 0.4]}}, "backward": {"rev-vdW-DF2_zero_point_change_to_the_top_eV": -0.01, "rev-vdW-DF2_prefactor_over_the_top_at_300_°C_per_s": "8.7e+12", "log10_rate_constant_per_s": {"rev-vdW-DF2": [9.6, 10.2, 10.6], "r²SCAN+rVV10": [8.9, 9.6, 10.1], "optB88-vdW": [10.1, 10.6, 11.0], "RPBE": [10.6, 11.0, 11.3], "range": [1.7, 1.4, 1.2], "range_without_RPBE": [1.2, 1.0, 0.9]}}, "from_the_gas": {"about": "Of an ideal gas that is trapped at every collision, and then either leaves or takes this step, on 15 sites a nm².", "collisions_per_site_and_s_at_10_Pa": [6400.0, 5800.0, 5400.0], "log10_chance_per_collision": {"rev-vdW-DF2": [0.0, 0.0, 0.0], "r²SCAN+rVV10": [0.0, 0.0, 0.0], "optB88-vdW": [0.0, 0.0, 0.0], "RPBE": [-5.5, -5.6, -5.6], "range": [5.5, 5.6, 5.6], "range_without_RPBE": [0.0, 0.0, 0.0]}}}, "in_rev-vdW-DF2": {"apart": {"Al(N(CH3)2)3*": "Al to 2 Al and 1 Ni; N to 1 Al (×2)", "Al(N(CH3)2)2*": "Al to 2 Al and 2 Ni; N to 1 Al (×2)", "N(CH3)2*": "N to 2 Al"}, "along_the_path": {"before": {"eV_against_the_top_on_the_structures_mesh": -0.19, "parting_Al1–N6_Å": 2.09, "bonded": "Al to 2 Al and 1 Ni; N to 1 Al (×2)"}, "top": {"eV_against_the_top_on_the_structures_mesh": 0.0, "parting_Al1–N6_Å": 2.85, "bonded": "Al to 2 Al and 2 Ni; N to 1 Al (×2)"}, "after": {"eV_against_the_top_on_the_structures_mesh": -0.07, "parting_Al1–N6_Å": 3.75, "bonded": "Al to 2 Al and 2 Ni; N to 1 Al (×2)"}}, "at_the_top": {"bonds_to_the_slab_Å": {"Al1–Ni(s)": [2.51, 2.58], "Al1–Al(s)": [2.81, 2.87], "N6–Al(s)": [1.91], "N24–Al(s)": [2.06]}, "own_bonds_Å": {"C2–N6": 1.46, "N6–C7": 1.46, "Al1–N15": 1.81, "C11–N15": 1.45, "N15–C16": 1.45, "Al1–N24": 1.97, "C20–N24": 1.48, "N24–C25": 1.48}, "bader_charge_e": -0.51, "bader_charges_e": {"Al1": 1.88, "C2": 0.32, "N6": -1.32, "C7": 0.32, "C11": 0.35, "N15": -1.39, "C16": 0.35, "C20": 0.29, "N24": -1.48, "C25": 0.3}, "work_function_eV": {"clean": 4.87, "with_it": 4.22}, "d_band_centre_of_the_bonded_atoms_when_clean_eV": -1.54, "largest_move_of_a_slab_atom_Å": 0.32, "wavenumbers_cm-1": "90i 53 66 73 85 88 103 125 138 169 187 199 208 214 231 234 246 255 264 265 271 282 304 326 357 380 450 484 497 614 879 900 966 1011 1026 1049 1062 1073 1075 1087 1102 1118 1119 1132 1149 1196 1203 1246 1374 1380 1390 1395 1403 1405 1411 1413 1416 1418 1423 1426 1432 1436 1446 1447 1451 1466 2841 2848 2852 2863 2864 2876 2894 2896 2900 2929 2944 2951 2958 2967 2968 2974 2992 3002", "structure_Å": "Al1 0.00 0.00 1.96; C2 -0.06 -3.30 2.98; H3 0.89 -3.37 2.43; H4 0.12 -2.75 3.92; H5 -0.37 -4.34 3.24; N6 -1.08 -2.63 2.17; C7 -2.31 -2.49 2.95; H8 -2.72 -3.47 3.26; H9 -2.12 -1.91 3.87; H10 -3.08 -1.98 2.36; C11 2.36 -0.83 3.48; H12 3.06 -0.11 3.93; H13 2.41 -1.76 4.08; H14 2.73 -1.07 2.47; N15 1.01 -0.30 3.43; C16 0.51 -0.06 4.77; H17 -0.53 0.29 4.76; H18 1.11 0.71 5.30; H19 0.55 -0.98 5.39; C20 -0.47 2.66 3.04; H21 -0.45 2.47 4.13; H22 -0.99 3.62 2.86; H23 0.57 2.75 2.69; N24 -1.16 1.55 2.33; C25 -2.48 1.36 2.95; H26 -3.13 2.24 2.79; H27 -2.38 1.19 4.04; H28 -2.99 0.48 2.52; Al(s) -1.24 1.90 0.30; Al(s) 1.26 -1.53 -0.12; Ni(s) 1.14 0.95 -0.16; Ni(s) -1.08 -0.59 -0.23; Al(s) -1.18 -3.10 0.32"}}, "notes": ["Whatever has over nine atoms other than H is in a wider cell than the rest. Each energy is taken against its own cell's clean slab."], "run_times": ["a search for a fragment's poses with the learned potential PET-MAD (140 atoms): 2,565 s on 16 vCPUs (AMD EPYC).", "a search for a step's saddles with the learned potential PET-MAD (140 atoms): 1,501 s on 16 vCPUs (AMD EPYC).", "rev-vdW-DF2 search for a saddle and its ends in our DFT code, with the learned potential PET-MAD choosing the steps (140 atoms): 1,509 s on 16 vCPUs (AMD EPYC).", "rev-vdW-DF2 relaxation of a slab in our DFT code (112 atoms): 39 s on 16 vCPUs (AMD EPYC).", "rev-vdW-DF2 single point on a slab in our DFT code, with a search for lower electronic states, 3 runs (112 to 140 atoms): 30 to 526 s each on 16 vCPUs (AMD EPYC).", "r²SCAN+rVV10 single point on a slab in our DFT code, with a search for lower electronic states, 2 runs (112 to 140 atoms): 181 to 366 s each on 16 vCPUs (AMD EPYC).", "optB88-vdW single point on a slab in our DFT code, with a search for lower electronic states, 2 runs (112 to 140 atoms): 49 to 135 s each on 16 vCPUs (AMD EPYC).", "RPBE single point on a slab in our DFT code, with a search for lower electronic states, 2 runs (112 to 140 atoms): 39 to 85 s each on 16 vCPUs (AMD EPYC).", "searches for saddles and their ends with a learned potential, and not DFT (140 atoms): 62 s on one shared H100.", "rev-vdW-DF2 force constants of an adsorbate by finite differences in our DFT code, 5 runs (140 atoms): 942 to 1,656 s each on 16 vCPUs (AMD EPYC)."]}